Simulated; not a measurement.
{"formula": "La2Cu2O5", "space_group": "P4_2/m", "property": "band gap and magnetic moments under pressure", "method": {"name": "r²SCAN, from cells of slightly less and more volume with the shape and atoms relaxed, at 0 K", "program": "dft", "known_error": "In our tests of r²SCAN on nine mostly stiff crystals without moments, the gap's dE/d ln V was on average 1.0 eV from the measured one and its dE/dP 7 meV per GPa, though a soft crystal's error per GPa can be many times that, and those tests say nothing of a magnet's slopes."}, "notes": ["The remaining notes are on the crystal's structure and ground state.", "r²SCAN can choose the wrong magnetic order, or give one to a crystal that really has none."], "caution": "Some of these results are doubtful; see the notes after them.", "values": {"gap_slope_with_pressure_meV_per_GPa": 1.4, "gap_slope_with_log_volume_eV": -0.2, "least_direct_gap_slope_with_log_volume_eV": -0.19, "log_moment_slope_with_log_volume": 0.11, "hydrostatic_bulk_modulus_GPa": 139}, "structure": {"cell": {"a": 6.639, "c": 5.548}, "sites": [["La", "4j", 0.1085, 0.268, 0], ["Cu", "4j", 0.4133, 0.6815, 0], ["O", "2e", 0, 0, 0.25], ["O", "8k", 0.2154, 0.5935, 0.2423]], "relaxed_in": "r²SCAN", "starting_structure": "a calculated one from the Alexandria database"}, "ground_state": {"method": "r²SCAN", "program": "dft", "energy_above_hull_meV_per_atom": 25, "band_gap_eV": 1.02, "magnetic_order": "antiferromagnetic"}, "notes_on_the_results": {"notes": ["With 2% less and more volume (steps of 0.02 in ln V), and the shape and atoms relaxed, in the same magnetic order, the pressure changes by +2.92 and −2.65 GPa, which is a bulk modulus of 139 GPa. Each 1% of volume changes a by 0.37% and c by 0.26%.", "The r²SCAN gap changes by +4 meV when squeezed and by −4 meV when stretched, so dE/d ln V is −0.20 eV and dE/dP is 1.4 meV per GPa.", "The gap stays direct, so the least direct gap has nearly the same slope.", "The integral of the spin density's size, which is 0.21 μB per atom, changes by −0.22% when squeezed and by +0.22% when stretched, so d ln m/d ln V is 0.11.", "A slope of under 1 eV in the volume is within the method's error, so even its sign is unsure.", "The remaining notes are on the crystal's structure and ground state.", "Another structure of this formula, a measured one (COD 2005541) in space group Pbam, lies 10 meV per atom below the crystal.", "Without a U, the gap in r²SCAN of a compound with moments on an open d shell can be several times too narrow."]}, "run_times": {"this_property": ["r²SCAN relaxation in a fixed cell, 5 runs (36 atoms, 96 k-points, spin-polarised): from 33 s (1 step) to 52 s (4 steps) on 16 vCPUs (AMD EPYC), summing to 3.5 min.", "r²SCAN single point with band energies, 3 runs (36 atoms, 96 k-points, spin-polarised): from 39 s (bands at 15 k-points) to 50 s (bands at 33 k-points) on 16 vCPUs (AMD EPYC), summing to 2.3 min.", "Together these used 93 vCPU-minutes."]}}